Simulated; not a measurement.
{"formula": "La2Rh3IrSn4", "space_group": "P-4m2", "property": "Bader charges", "method": {"name": "r²SCAN, with Bader's analysis of the density", "program": "our DFT code", "known_error": "In our tests on over 100 crystals, our DFT code's and VASP's mean charges of an element differed by 0.01 e in the median, and by about 0.3 e at most, in perchlorates, where our DFT code's match a calculation with all the electrons."}, "notes": ["Sites are numbered by element in the order of the structure's list, and are given only where an element's atoms differ by 0.05 e or more.", "A Bader charge is not an oxidation state: in a salt it's usually smaller, and in an alloy it also counts how the atoms share the space.", "Our own script averages the atoms' charges, and gives any maximum of the density on a bond between two like atoms of a non-metal or metalloid to those atoms.", "Electrons between the atoms, as in an electride, count as an atom's unless the density has a maximum there.", "The values leave out spin–orbit coupling."], "structure": {"cell": {"a": 4.505, "c": 10.752}, "sites": [["La", "2g", 0, 0.5, 0.2475], ["Rh", "1a", 0, 0, 0], ["Rh", "2g", 0, 0.5, 0.6306], ["Ir", "1b", 0.5, 0.5, 0], ["Sn", "1c", 0.5, 0.5, 0.5], ["Sn", "1d", 0, 0, 0.5], ["Sn", "2g", 0, 0.5, 0.8711]], "relaxed_in": "r²SCAN", "starting_structure": "a calculated one from the Alexandria database"}, "values": {"mean_charges_e": {"La": 1.62, "Rh": -1.04, "Ir": -1.16, "Sn": 0.26}, "charges_of_unlike_sites_e": {"Rh1": -0.73, "Rh2": -1.2, "Sn1": 0.23, "Sn2": 0.23, "Sn3": 0.3}, "mean_basin_volumes_Å3": {"La": 22.4, "Rh": 22.4, "Ir": 24.4, "Sn": 20.4}}, "ground_state": {"method": "r²SCAN", "program": "our DFT code", "energy_above_hull_meV_per_atom": 11, "magnetic_order": "none"}, "run_times": {"this_property": ["Our DFT code, r²SCAN single point with Bader charges (10 atoms, 384 k-points): 35 s on 4 vCPUs (AMD EPYC)."]}}